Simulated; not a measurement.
{"material": "amorphous Dy₀.₈Zr₀.₂O₁.₆ on 4H-SiC", "family": "amorphous insulators on GaN and silicon carbide", "design": {"channel": "4H-SiC", "host": "Dy", "guest": "Zr", "share": 0.2, "nitrogen": 0}, "what": "one periodic stack of partly crystallised Dy₀.₈Zr₀.₂O₁.₆ and 4H-SiC(0001), with two interfaces", "formula": "Dy28Zr7C120H24O68Si120", "method": "Quenched from the melt with the learned potential PET-MAD, and partly relaxed in r²SCAN (our DFT code) with the channel's inner planes held. The barriers use this stack's line-up, HSE06 edges for the channel, and dielectric-dependent PBE0 edges for the vibrating glass. The channel is two mirrored halves, whose backs are capped with hydrogen and face each other across a gap.", "check_against_measurements": {"summary": "Barriers for holes were compared with 18 photoemission values from three groups, mostly of simple oxides on GaN. A change of insulator within one group's values was 0.63 eV off, against 1.03 eV for predicting no change, but among the metal oxides alone it was hardly better than predicting no change. Barriers for electrons failed the same check (1.6 eV off, no better than no change), and oxynitrides, the interface's own dipole and the other properties are unchecked.", "properties": {"barrier for holes": {"bar": "missed, with an error in a change of 0.63 eV, where 0.5 was allowed and predicting no change gives 1.03", "least_change_taken_as_resolved": "0.65 eV"}}, "failed": {"barrier for electrons": "an error in a change of 1.63 eV, against a bar of 0.50 and 1.60 for predicting no change"}}, "known_limit": "Against 12 measured cases on GaN and SiC, ten of this method's conduction edges were within about 0.8 eV, as often high as low. MgO's was about 3 eV too low, and that of an oxide of Al and Ti 1.5 eV too high. So a change in the barrier for electrons between insulators was no better than predicting none. Where our DFT code holds a lanthanide's 4f shell in the core, it uses pslibrary's PAW files with an added f projector. That projector was set by agreement with VASP, so a repeat in VASP isn't wholly independent.", "caveats": ["The learned potential treated Dy as Y. DFT has Dy with its 4f shell in the core, so the edges leave out any 4f levels.", "By our own rule, a cell is partly crystallised if its cations' strongest Bragg peak is over half a perfect crystal's. Glassy ones have 0.15 to 0.4 of it, and some lie between.", "The hybrid's gaps of these glasses can miss those of real films by about 2 eV either way. Silica's is 9.9 eV against a measured 8.9 (Afanas'ev and Stesmans, 2000), and MgO's barriers on GaN are 2.3 eV for holes and 0.1 for electrons, against a measured 1.2 and 2.8 (Supardan and colleagues, 2019)."], "caution": "Some of these results are doubtful; see the notes after them.", "quench_ps": 13.8, "partly_crystallised": true, "strongest_bragg_peak_of_the_cations": 0.752, "barriers_ev": {"electrons": 0.298, "holes": 2.426}, "r2scan_gap_at_one_k_point_ev": 2.608, "largest_force_left_ev_angstrom": 0.029, "structure_from_learned_potential": {"lattice_angstrom": [[9.228, 5.328, 0.0], [-9.228, 5.328, 0.0], [0.0, 0.0, 45.162]], "sites_fractional": [["Si", 0.0031, 0.5079, 0.6056], ["Si", 0.1677, 0.8361, 0.6068], ["Si", 0.9972, 0.0028, 0.6081], ["Si", 0.1636, 0.3334, 0.6064], ["Si", 0.3316, 0.6665, 0.6074], ["Si", 0.3271, 0.1663, 0.6067], ["Si", 0.4971, 0.5037, 0.6054], ["Si", 0.6665, 0.8353, 0.6094], ["Si", 0.5016, 0.0067, 0.6095], ["Si", 0.6689, 0.3413, 0.6057], ["Si", 0.8359, 0.6718, 0.6069], ["Si", 0.8359, 0.1779, 0.608], ["C", 0.1692, 0.6716, 0.5925], ["C", 0.3348, 0.0028, 0.5937], ["C", 0.1634, 0.1672, 0.5926], ["C", 0.3305, 0.5018, 0.5923], ["C", 0.4999, 0.8368, 0.5953], ["C", 0.4976, 0.3347, 0.5933], ["C", 0.6672, 0.671, 0.5932], ["C", 0.8308, 0.0049, 0.5947], ["C", 0.6665, 0.1714, 0.5936], ["C", 0.8353, 0.5051, 0.5922], ["C", 0.0018, 0.8379, 0.5932], ["C", 0.0001, 0.339, 0.5927], ["Si", 0.1673, 0.6675, 0.5509], ["Si", 0.3338, 0.0003, 0.5515], ["Si", 0.1659, 0.1663, 0.5511], ["Si", 0.3327, 0.5004, 0.5509], ["Si", 0.5002, 0.8342, 0.5521], ["Si", 0.4993, 0.3332, 0.5511], ["Si", 0.667, 0.6681, 0.5513], ["Si", 0.8326, 0.0007, 0.552], ["Si", 0.6664, 0.1669, 0.5515], ["Si", 0.8337, 0.5009, 0.5507], ["Si", 0.0004, 0.8343, 0.5514], ["Si", 0.9997, 0.3339, 0.551], ["C", 0.1667, 0.5, 0.5372], ["C", 0.3333, 0.8333, 0.5372], ["C", 0.1667, 1.0, 0.5372], ["C", 0.3333, 0.3333, 0.5372], ["C", 0.5, 0.6667, 0.5372], ["C", 0.5, 0.1667, 0.5372], ["C", 0.6667, 0.5, 0.5372], ["C", 0.8333, 0.8333, 0.5372], ["C", 0.6667, 1.0, 0.5372], ["C", 0.8333, 0.3333, 0.5372], ["C", 0.0, 0.6667, 0.5372], ["C", 0.0, 0.1667, 0.5372], ["Si", 0.1667, 0.5, 0.4953], ["Si", 0.3333, 0.8333, 0.4953], ["Si", 0.1667, 1.0, 0.4953], ["Si", 0.3333, 0.3333, 0.4953], ["Si", 0.5, 0.6667, 0.4953], ["Si", 0.5, 0.1667, 0.4953], ["Si", 0.6667, 0.5, 0.4953], ["Si", 0.8333, 0.8333, 0.4953], ["Si", 0.6667, 1.0, 0.4953], ["Si", 0.8333, 0.3333, 0.4953], ["Si", 0.0, 0.6667, 0.4953], ["Si", 0.0, 0.1667, 0.4953], ["C", 0.1667, 0.6667, 0.4813], ["C", 0.3333, 0.0, 0.4813], ["C", 0.1667, 0.1667, 0.4813], ["C", 0.3333, 0.5, 0.4813], ["C", 0.5, 0.8333, 0.4813], ["C", 0.5, 0.3333, 0.4813], ["C", 0.6667, 0.6667, 0.4813], ["C", 0.8333, 0.0, 0.4813], ["C", 0.6667, 0.1667, 0.4813], ["C", 0.8333, 0.5, 0.4813], ["C", 0.0, 0.8333, 0.4813], ["C", 0.0, 0.3333, 0.4813], ["Si", 0.1667, 0.6667, 0.4395], ["Si", 0.3333, 0.0, 0.4395], ["Si", 0.1667, 0.1667, 0.4395], ["Si", 0.3333, 0.5, 0.4395], ["Si", 0.5, 0.8333, 0.4395], ["Si", 0.5, 0.3333, 0.4395], ["Si", 0.6667, 0.6667, 0.4395], ["Si", 0.8333, 0.0, 0.4395], ["Si", 0.6667, 0.1667, 0.4395], ["Si", 0.8333, 0.5, 0.4395], ["Si", 0.0, 0.8333, 0.4395], ["Si", 0.0, 0.3333, 0.4395], ["C", 1.0, 0.5, 0.4257], ["C", 0.1667, 0.8333, 0.4257], ["C", 0.0, 0.0, 0.4257], ["C", 0.1667, 0.3333, 0.4257], ["C", 0.3333, 0.6667, 0.4257], ["C", 0.3333, 0.1667, 0.4257], ["C", 0.5, 0.5, 0.4257], ["C", 0.6667, 0.8333, 0.4257], ["C", 0.5, 1.0, 0.4257], ["C", 0.6667, 0.3333, 0.4257], ["C", 0.8333, 0.6667, 0.4257], ["C", 0.8333, 0.1667, 0.4257], ["Si", 1.0, 0.5, 0.3838], ["Si", 0.1667, 0.8333, 0.3838], ["Si", 0.0, 0.0, 0.3838], ["Si", 0.1667, 0.3333, 0.3838], ["Si", 0.3333, 0.6667, 0.3838], ["Si", 0.3333, 0.1667, 0.3838], ["Si", 0.5, 0.5, 0.3838], ["Si", 0.6667, 0.8333, 0.3838], ["Si", 0.5, 1.0, 0.3838], ["Si", 0.6667, 0.3333, 0.3838], ["Si", 0.8333, 0.6667, 0.3838], ["Si", 0.8333, 0.1667, 0.3838], ["C", 0.1667, 0.6667, 0.3698], ["C", 0.3333, 0.0, 0.3698], ["C", 0.1667, 0.1667, 0.3698], ["C", 0.3333, 0.5, 0.3698], ["C", 0.5, 0.8333, 0.3698], ["C", 0.5, 0.3333, 0.3698], ["C", 0.6667, 0.6667, 0.3698], ["C", 0.8333, 0.0, 0.3698], ["C", 0.6667, 0.1667, 0.3698], ["C", 0.8333, 0.5, 0.3698], ["C", 0.0, 0.8333, 0.3698], ["C", 0.0, 0.3333, 0.3698], ["H", 0.1667, 0.6667, 0.3461], ["H", 0.3333, 0.0, 0.3461], ["H", 0.1667, 0.1667, 0.3461], ["H", 0.3333, 0.5, 0.3461], ["H", 0.5, 0.8333, 0.3461], ["H", 0.5, 0.3333, 0.3461], ["H", 0.6667, 0.6667, 0.3461], ["H", 0.8333, 0.0, 0.3461], ["H", 0.6667, 0.1667, 0.3461], ["H", 0.8333, 0.5, 0.3461], ["H", 0.0, 0.8333, 0.3461], ["H", 0.0, 0.3333, 0.3461], ["Si", 0.0044, 0.5019, 0.0001], ["Si", 0.1651, 0.8413, 1.0], ["Si", 0.9911, 0.9956, 0.0006], ["Si", 0.1737, 0.3397, 0.0001], ["Si", 0.3326, 0.6741, 0.9999], ["Si", 0.3354, 0.1713, 0.9987], ["Si", 0.5062, 0.5053, 0.9993], ["Si", 0.6643, 0.8381, 0.9991], ["Si", 0.497, 0.0026, 0.0005], ["Si", 0.6738, 0.3358, 0.9989], ["Si", 0.8386, 0.6664, 0.0003], ["Si", 0.8401, 0.1705, 0.9997], ["C", 0.1663, 0.6721, 0.0136], ["C", 0.333, 0.0052, 0.0141], ["C", 0.1657, 0.1672, 0.0126], ["C", 0.3389, 0.5069, 0.0132], ["C", 0.4988, 0.8366, 0.0141], ["C", 0.5043, 0.3366, 0.0126], ["C", 0.671, 0.6714, 0.0128], ["C", 0.8303, 0.0021, 0.0144], ["C", 0.6699, 0.1682, 0.013], ["C", 0.8368, 0.5001, 0.014], ["C", 0.9988, 0.8343, 0.0148], ["C", 0.0052, 0.3365, 0.0139], ["Si", 0.1665, 0.6678, 0.0556], ["Si", 0.3331, 0.001, 0.0557], ["Si", 0.1666, 0.1666, 0.0552], ["Si", 0.3345, 0.5014, 0.0555], ["Si", 0.4998, 0.8338, 0.0557], ["Si", 0.5008, 0.3338, 0.0552], ["Si", 0.6675, 0.6676, 0.0553], ["Si", 0.8324, 0.0003, 0.0559], ["Si", 0.6673, 0.1669, 0.0554], ["Si", 0.8338, 0.4998, 0.0558], ["Si", 0.9997, 0.8333, 0.0561], ["Si", 0.0008, 0.3336, 0.0558], ["C", 0.1667, 0.5, 0.0696], ["C", 0.3333, 0.8333, 0.0696], ["C", 0.1667, 1.0, 0.0696], ["C", 0.3333, 0.3333, 0.0696], ["C", 0.5, 0.6667, 0.0696], ["C", 0.5, 0.1667, 0.0696], ["C", 0.6667, 0.5, 0.0696], ["C", 0.8333, 0.8333, 0.0696], ["C", 0.6667, 1.0, 0.0696], ["C", 0.8333, 0.3333, 0.0696], ["C", 0.0, 0.6667, 0.0696], ["C", 0.0, 0.1667, 0.0696], ["Si", 0.1667, 0.5, 0.1115], ["Si", 0.3333, 0.8333, 0.1115], ["Si", 0.1667, 1.0, 0.1115], ["Si", 0.3333, 0.3333, 0.1115], ["Si", 0.5, 0.6667, 0.1115], ["Si", 0.5, 0.1667, 0.1115], ["Si", 0.6667, 0.5, 0.1115], ["Si", 0.8333, 0.8333, 0.1115], ["Si", 0.6667, 1.0, 0.1115], ["Si", 0.8333, 0.3333, 0.1115], ["Si", 0.0, 0.6667, 0.1115], ["Si", 0.0, 0.1667, 0.1115], ["C", 0.1667, 0.6667, 0.1255], ["C", 0.3333, 0.0, 0.1255], ["C", 0.1667, 0.1667, 0.1255], ["C", 0.3333, 0.5, 0.1255], ["C", 0.5, 0.8333, 0.1255], ["C", 0.5, 0.3333, 0.1255], ["C", 0.6667, 0.6667, 0.1255], ["C", 0.8333, 0.0, 0.1255], ["C", 0.6667, 0.1667, 0.1255], ["C", 0.8333, 0.5, 0.1255], ["C", 0.0, 0.8333, 0.1255], ["C", 0.0, 0.3333, 0.1255], ["Si", 0.1667, 0.6667, 0.1673], ["Si", 0.3333, 0.0, 0.1673], ["Si", 0.1667, 0.1667, 0.1673], ["Si", 0.3333, 0.5, 0.1673], ["Si", 0.5, 0.8333, 0.1673], ["Si", 0.5, 0.3333, 0.1673], ["Si", 0.6667, 0.6667, 0.1673], ["Si", 0.8333, 0.0, 0.1673], ["Si", 0.6667, 0.1667, 0.1673], ["Si", 0.8333, 0.5, 0.1673], ["Si", 0.0, 0.8333, 0.1673], ["Si", 0.0, 0.3333, 0.1673], ["C", 1.0, 0.5, 0.1811], ["C", 0.1667, 0.8333, 0.1811], ["C", 0.0, 0.0, 0.1811], ["C", 0.1667, 0.3333, 0.1811], ["C", 0.3333, 0.6667, 0.1811], ["C", 0.3333, 0.1667, 0.1811], ["C", 0.5, 0.5, 0.1811], ["C", 0.6667, 0.8333, 0.1811], ["C", 0.5, 1.0, 0.1811], ["C", 0.6667, 0.3333, 0.1811], ["C", 0.8333, 0.6667, 0.1811], ["C", 0.8333, 0.1667, 0.1811], ["Si", 1.0, 0.5, 0.223], ["Si", 0.1667, 0.8333, 0.223], ["Si", 0.0, 0.0, 0.223], ["Si", 0.1667, 0.3333, 0.223], ["Si", 0.3333, 0.6667, 0.223], ["Si", 0.3333, 0.1667, 0.223], ["Si", 0.5, 0.5, 0.223], ["Si", 0.6667, 0.8333, 0.223], ["Si", 0.5, 1.0, 0.223], ["Si", 0.6667, 0.3333, 0.223], ["Si", 0.8333, 0.6667, 0.223], ["Si", 0.8333, 0.1667, 0.223], ["C", 0.1667, 0.6667, 0.237], ["C", 0.3333, 0.0, 0.237], ["C", 0.1667, 0.1667, 0.237], ["C", 0.3333, 0.5, 0.237], ["C", 0.5, 0.8333, 0.237], ["C", 0.5, 0.3333, 0.237], ["C", 0.6667, 0.6667, 0.237], ["C", 0.8333, 0.0, 0.237], ["C", 0.6667, 0.1667, 0.237], ["C", 0.8333, 0.5, 0.237], ["C", 0.0, 0.8333, 0.237], ["C", 0.0, 0.3333, 0.237], ["H", 0.1667, 0.6667, 0.2607], ["H", 0.3333, 0.0, 0.2607], ["H", 0.1667, 0.1667, 0.2607], ["H", 0.3333, 0.5, 0.2607], ["H", 0.5, 0.8333, 0.2607], ["H", 0.5, 0.3333, 0.2607], ["H", 0.6667, 0.6667, 0.2607], ["H", 0.8333, 0.0, 0.2607], ["H", 0.6667, 0.1667, 0.2607], ["H", 0.8333, 0.5, 0.2607], ["H", 0.0, 0.8333, 0.2607], ["H", 0.0, 0.3333, 0.2607], ["O", 0.1797, 0.3229, 0.716], ["Dy", 0.113, 0.5433, 0.8668], ["Dy", 0.0774, 0.8554, 0.8732], ["O", 0.6881, 0.3367, 0.9624], ["O", 0.3487, 0.5308, 0.757], ["O", 0.6654, 0.832, 0.6466], ["Dy", 0.6661, 0.175, 0.7426], ["O", 0.7173, 0.793, 0.8498], ["O", 0.4117, 0.3467, 0.8878], ["Zr", 0.0328, 0.3177, 0.9326], ["O", 0.0336, 0.3353, 0.8464], ["O", 0.1731, 0.8316, 0.6437], ["O", 0.4884, 0.5075, 0.6413], ["O", 0.6413, 0.3652, 0.8506], ["Dy", 0.7624, 0.7593, 0.9338], ["O", 0.9622, 0.9717, 0.9653], ["O", 0.4598, 0.9647, 0.7487], ["Zr", 0.8472, 0.4127, 0.6734], ["Dy", 0.5341, 0.8124, 0.8683], ["O", 0.92, 0.0506, 0.7896], ["Dy", 0.304, 0.4533, 0.6736], ["O", 0.5477, 0.7986, 0.7888], ["Dy", 0.3949, 0.5522, 0.8057], ["O", 0.6844, 0.1658, 0.7919], ["O", 0.2153, 0.9085, 0.7918], ["O", 0.5045, 0.8872, 0.9108], ["O", 0.0031, 0.9352, 0.7187], ["O", 0.4772, 0.4144, 0.6931], ["Dy", 0.8651, 0.7112, 0.7304], ["Zr", 0.1525, 0.4875, 0.7365], ["O", 0.5968, 0.557, 0.8121], ["O", 0.1588, 0.0641, 0.8487], ["O", 0.9938, 0.9995, 0.6439], ["O", 0.9782, 0.3131, 0.7564], ["O", 0.3143, 0.153, 0.6432], ["O", 0.1625, 0.8605, 0.964], ["O", 0.0812, 0.6735, 0.9051], ["O", 0.3254, 0.6852, 0.9635], ["O", 0.1577, 0.3275, 0.6419], ["O", 0.9508, 0.8659, 0.9074], ["Dy", 0.2434, 0.9442, 0.7411], ["Dy", 0.6194, 0.5422, 0.8672], ["O", 0.3369, 0.1807, 0.9621], ["Dy", 0.1912, 0.2796, 0.8672], ["O", 0.8048, 0.5461, 0.696], ["Dy", 0.6578, 0.094, 0.9337], ["Dy", 0.697, 0.0268, 0.6724], ["O", 0.6795, 0.3587, 0.6424], ["O", 0.2099, 0.1374, 0.7609], ["O", 0.0636, 0.1777, 0.9092], ["O", 0.0792, 0.7009, 0.8399], ["Dy", 0.7573, 0.8164, 0.804], ["O", 0.1994, 0.4697, 0.9049], ["Dy", 0.3032, 0.8445, 0.9315], ["Dy", 0.9911, 0.1114, 0.7423], ["O", 0.5139, 0.509, 0.9624], ["Dy", 0.1328, 0.9796, 0.6744], ["O", 0.4835, 0.0021, 0.9645], ["Dy", 0.524, 0.3366, 0.9321], ["Dy", 0.3883, 0.3309, 0.7365], ["O", 0.6921, 0.2288, 0.694], ["Dy", 0.4924, 0.2267, 0.6733], ["Zr", 0.2287, 0.1175, 0.8057], ["Dy", 0.4668, 0.9738, 0.8011], ["O", 0.6548, 0.8404, 0.9632], ["O", 0.1454, 0.8014, 0.7021], ["O", 0.569, 0.1927, 0.9081], ["O", 0.5138, 0.0232, 0.6464], ["O", 0.8493, 0.6551, 0.964], ["O", 0.7309, 0.538, 0.9106], ["O", 0.3394, 0.6206, 0.8482], ["Dy", 0.9137, 0.2587, 0.8041], ["O", 0.3175, 0.6535, 0.6442], ["O", 0.0107, 0.5263, 0.6424], ["Zr", 0.0365, 0.6769, 0.7957], ["O", 0.8941, 0.3636, 0.9113], ["O", 0.2664, 0.3182, 0.8169], ["O", 0.891, 0.7289, 0.7796], ["O", 0.329, 0.1145, 0.707], ["Zr", 0.9033, 0.5404, 0.9302], ["Dy", 0.6658, 0.6306, 0.672], ["O", 0.8584, 0.1795, 0.9629], ["O", 0.4299, 0.1661, 0.8131], ["O", 0.895, 0.4652, 0.8014], ["O", 0.5669, 0.6659, 0.9024], ["O", 0.1354, 0.65, 0.7599], ["O", 0.3223, 0.6528, 0.7044], ["O", 0.8386, 0.202, 0.6445], ["O", 0.6694, 0.7123, 0.7199], ["O", 0.0406, 0.4885, 0.6973], ["Dy", 0.3909, 0.5736, 0.9333], ["O", 0.4952, 0.9772, 0.8478], ["Zr", 0.1806, 0.6796, 0.6737], ["Dy", 0.6507, 0.3761, 0.8026], ["Dy", 0.4636, 0.1558, 0.8664], ["O", 0.5788, 0.324, 0.7544], ["O", 0.8372, 0.671, 0.6425], ["O", 0.1888, 0.3571, 0.9635], ["Dy", 0.5206, 0.7815, 0.7385], ["Dy", 0.132, 0.04, 0.9343], ["O", 0.2621, 0.9871, 0.901], ["O", 0.7315, 0.014, 0.7223], ["O", 0.0088, 0.4943, 0.9636]]}, "structure_after_r2scan": {"lattice_angstrom": [[9.228, 5.328, 0.0], [-9.228, 5.328, 0.0], [0.0, 0.0, 45.162]], "sites_fractional": [["Si", 0.0007, 0.5024, 0.6056], ["Si", 0.1672, 0.8304, 0.6073], ["Si", 0.9967, 0.0002, 0.6084], ["Si", 0.1622, 0.3298, 0.6062], ["Si", 0.3302, 0.6619, 0.6076], ["Si", 0.3254, 0.1615, 0.607], ["Si", 0.4955, 0.4988, 0.6055], ["Si", 0.6643, 0.8278, 0.6089], ["Si", 0.501, 0.0009, 0.609], ["Si", 0.6672, 0.3371, 0.6062], ["Si", 0.8364, 0.6696, 0.6073], ["Si", 0.8343, 0.1726, 0.6076], ["C", 0.1674, 0.6665, 0.5927], ["C", 0.3336, 0.9982, 0.594], ["C", 0.1628, 0.1642, 0.5926], ["C", 0.3299, 0.4983, 0.5923], ["C", 0.4985, 0.8318, 0.5951], ["C", 0.4963, 0.3305, 0.5936], ["C", 0.6664, 0.6655, 0.5932], ["C", 0.8295, 0.0003, 0.5948], ["C", 0.6656, 0.168, 0.5937], ["C", 0.8338, 0.5017, 0.5927], ["C", 0.0023, 0.8355, 0.5935], ["C", 0.9985, 0.3348, 0.5926], ["Si", 0.1669, 0.6667, 0.551], ["Si", 0.3334, 0.9994, 0.5516], ["Si", 0.1658, 0.1658, 0.5512], ["Si", 0.3325, 0.4999, 0.5509], ["Si", 0.4997, 0.8331, 0.552], ["Si", 0.4991, 0.3324, 0.5513], ["Si", 0.6669, 0.6669, 0.5513], ["Si", 0.8324, 1.0, 0.552], ["Si", 0.6663, 0.1665, 0.5515], ["Si", 0.8334, 0.5003, 0.551], ["Si", 0.0007, 0.834, 0.5515], ["Si", 0.9994, 0.3333, 0.5509], ["C", 0.1667, 0.5, 0.5372], ["C", 0.3333, 0.8333, 0.5372], ["C", 0.1667, 1.0, 0.5372], ["C", 0.3333, 0.3333, 0.5372], ["C", 0.5, 0.6667, 0.5372], ["C", 0.5, 0.1667, 0.5372], ["C", 0.6667, 0.5, 0.5372], ["C", 0.8333, 0.8333, 0.5372], ["C", 0.6667, 1.0, 0.5372], ["C", 0.8333, 0.3333, 0.5372], ["C", 0.0, 0.6667, 0.5372], ["C", 0.0, 0.1667, 0.5372], ["Si", 0.1667, 0.5, 0.4953], ["Si", 0.3333, 0.8333, 0.4953], ["Si", 0.1667, 1.0, 0.4953], ["Si", 0.3333, 0.3333, 0.4953], ["Si", 0.5, 0.6667, 0.4953], ["Si", 0.5, 0.1667, 0.4953], ["Si", 0.6667, 0.5, 0.4953], ["Si", 0.8333, 0.8333, 0.4953], ["Si", 0.6667, 1.0, 0.4953], ["Si", 0.8333, 0.3333, 0.4953], ["Si", 0.0, 0.6667, 0.4953], ["Si", 0.0, 0.1667, 0.4953], ["C", 0.1667, 0.6667, 0.4813], ["C", 0.3333, 0.0, 0.4813], ["C", 0.1667, 0.1667, 0.4813], ["C", 0.3333, 0.5, 0.4813], ["C", 0.5, 0.8333, 0.4813], ["C", 0.5, 0.3333, 0.4813], ["C", 0.6667, 0.6667, 0.4813], ["C", 0.8333, 0.0, 0.4813], ["C", 0.6667, 0.1667, 0.4813], ["C", 0.8333, 0.5, 0.4813], ["C", 0.0, 0.8333, 0.4813], ["C", 0.0, 0.3333, 0.4813], ["Si", 0.1667, 0.6667, 0.4395], ["Si", 0.3333, 0.0, 0.4395], ["Si", 0.1667, 0.1667, 0.4395], ["Si", 0.3333, 0.5, 0.4395], ["Si", 0.5, 0.8333, 0.4395], ["Si", 0.5, 0.3333, 0.4395], ["Si", 0.6667, 0.6667, 0.4395], ["Si", 0.8333, 0.0, 0.4395], ["Si", 0.6667, 0.1667, 0.4395], ["Si", 0.8333, 0.5, 0.4395], ["Si", 0.0, 0.8333, 0.4395], ["Si", 0.0, 0.3333, 0.4395], ["C", 1.0, 0.5, 0.4257], ["C", 0.1667, 0.8333, 0.4257], ["C", 0.0, 0.0, 0.4257], ["C", 0.1667, 0.3333, 0.4257], ["C", 0.3333, 0.6667, 0.4257], ["C", 0.3333, 0.1667, 0.4257], ["C", 0.5, 0.5, 0.4257], ["C", 0.6667, 0.8333, 0.4257], ["C", 0.5, 1.0, 0.4257], ["C", 0.6667, 0.3333, 0.4257], ["C", 0.8333, 0.6667, 0.4257], ["C", 0.8333, 0.1667, 0.4257], ["Si", 1.0, 0.5, 0.3838], ["Si", 0.1667, 0.8333, 0.3838], ["Si", 0.0, 0.0, 0.3838], ["Si", 0.1667, 0.3333, 0.3838], ["Si", 0.3333, 0.6667, 0.3838], ["Si", 0.3333, 0.1667, 0.3838], ["Si", 0.5, 0.5, 0.3838], ["Si", 0.6667, 0.8333, 0.3838], ["Si", 0.5, 1.0, 0.3838], ["Si", 0.6667, 0.3333, 0.3838], ["Si", 0.8333, 0.6667, 0.3838], ["Si", 0.8333, 0.1667, 0.3838], ["C", 0.1667, 0.6667, 0.3698], ["C", 0.3333, 0.0, 0.3698], ["C", 0.1667, 0.1667, 0.3698], ["C", 0.3333, 0.5, 0.3698], ["C", 0.5, 0.8333, 0.3698], ["C", 0.5, 0.3333, 0.3698], ["C", 0.6667, 0.6667, 0.3698], ["C", 0.8333, 0.0, 0.3698], ["C", 0.6667, 0.1667, 0.3698], ["C", 0.8333, 0.5, 0.3698], ["C", 0.0, 0.8333, 0.3698], ["C", 0.0, 0.3333, 0.3698], ["H", 0.1667, 0.6667, 0.3461], ["H", 0.3333, 0.0, 0.3461], ["H", 0.1667, 0.1667, 0.3461], ["H", 0.3333, 0.5, 0.3461], ["H", 0.5, 0.8333, 0.3461], ["H", 0.5, 0.3333, 0.3461], ["H", 0.6667, 0.6667, 0.3461], ["H", 0.8333, 0.0, 0.3461], ["H", 0.6667, 0.1667, 0.3461], ["H", 0.8333, 0.5, 0.3461], ["H", 0.0, 0.8333, 0.3461], ["H", 0.0, 0.3333, 0.3461], ["Si", 0.0035, 0.4979, 0.0003], ["Si", 0.1644, 0.837, 0.0001], ["Si", 0.9925, 0.9947, 0.0007], ["Si", 0.1719, 0.3354, 0.9998], ["Si", 0.3315, 0.6692, 0.0001], ["Si", 0.3334, 0.1665, 0.9985], ["Si", 0.5053, 0.5005, 0.9984], ["Si", 0.6654, 0.8346, 0.9988], ["Si", 0.4956, 0.9976, 0.0004], ["Si", 0.6738, 0.3345, 0.9988], ["Si", 0.8391, 0.6636, 0.0001], ["Si", 0.837, 0.1662, 0.9993], ["C", 0.1657, 0.6685, 0.0137], ["C", 0.3326, 0.0016, 0.014], ["C", 0.166, 0.1652, 0.0128], ["C", 0.338, 0.5027, 0.0129], ["C", 0.4994, 0.833, 0.0138], ["C", 0.503, 0.333, 0.0122], ["C", 0.6704, 0.6678, 0.0122], ["C", 0.83, 0.9993, 0.0142], ["C", 0.668, 0.1653, 0.0125], ["C", 0.8368, 0.4979, 0.0142], ["C", 0.9987, 0.8321, 0.0147], ["C", 0.0032, 0.3321, 0.0137], ["Si", 0.1662, 0.6671, 0.0556], ["Si", 0.333, 0.0004, 0.0557], ["Si", 0.1666, 0.1663, 0.0552], ["Si", 0.3345, 0.5006, 0.0553], ["Si", 0.5001, 0.8332, 0.0556], ["Si", 0.5005, 0.3331, 0.055], ["Si", 0.6674, 0.667, 0.055], ["Si", 0.8322, 0.9998, 0.0557], ["Si", 0.667, 0.1663, 0.0552], ["Si", 0.8339, 0.4995, 0.0558], ["Si", 0.9996, 0.8328, 0.056], ["Si", 0.0003, 0.3326, 0.0556], ["C", 0.1667, 0.5, 0.0696], ["C", 0.3333, 0.8333, 0.0696], ["C", 0.1667, 1.0, 0.0696], ["C", 0.3333, 0.3333, 0.0696], ["C", 0.5, 0.6667, 0.0696], ["C", 0.5, 0.1667, 0.0696], ["C", 0.6667, 0.5, 0.0696], ["C", 0.8333, 0.8333, 0.0696], ["C", 0.6667, 1.0, 0.0696], ["C", 0.8333, 0.3333, 0.0696], ["C", 0.0, 0.6667, 0.0696], ["C", 0.0, 0.1667, 0.0696], ["Si", 0.1667, 0.5, 0.1115], ["Si", 0.3333, 0.8333, 0.1115], ["Si", 0.1667, 1.0, 0.1115], ["Si", 0.3333, 0.3333, 0.1115], ["Si", 0.5, 0.6667, 0.1115], ["Si", 0.5, 0.1667, 0.1115], ["Si", 0.6667, 0.5, 0.1115], ["Si", 0.8333, 0.8333, 0.1115], ["Si", 0.6667, 1.0, 0.1115], ["Si", 0.8333, 0.3333, 0.1115], ["Si", 0.0, 0.6667, 0.1115], ["Si", 0.0, 0.1667, 0.1115], ["C", 0.1667, 0.6667, 0.1255], ["C", 0.3333, 0.0, 0.1255], ["C", 0.1667, 0.1667, 0.1255], ["C", 0.3333, 0.5, 0.1255], ["C", 0.5, 0.8333, 0.1255], ["C", 0.5, 0.3333, 0.1255], ["C", 0.6667, 0.6667, 0.1255], ["C", 0.8333, 0.0, 0.1255], ["C", 0.6667, 0.1667, 0.1255], ["C", 0.8333, 0.5, 0.1255], ["C", 0.0, 0.8333, 0.1255], ["C", 0.0, 0.3333, 0.1255], ["Si", 0.1667, 0.6667, 0.1673], ["Si", 0.3333, 0.0, 0.1673], ["Si", 0.1667, 0.1667, 0.1673], ["Si", 0.3333, 0.5, 0.1673], ["Si", 0.5, 0.8333, 0.1673], ["Si", 0.5, 0.3333, 0.1673], ["Si", 0.6667, 0.6667, 0.1673], ["Si", 0.8333, 0.0, 0.1673], ["Si", 0.6667, 0.1667, 0.1673], ["Si", 0.8333, 0.5, 0.1673], ["Si", 0.0, 0.8333, 0.1673], ["Si", 0.0, 0.3333, 0.1673], ["C", 1.0, 0.5, 0.1811], ["C", 0.1667, 0.8333, 0.1811], ["C", 0.0, 0.0, 0.1811], ["C", 0.1667, 0.3333, 0.1811], ["C", 0.3333, 0.6667, 0.1811], ["C", 0.3333, 0.1667, 0.1811], ["C", 0.5, 0.5, 0.1811], ["C", 0.6667, 0.8333, 0.1811], ["C", 0.5, 1.0, 0.1811], ["C", 0.6667, 0.3333, 0.1811], ["C", 0.8333, 0.6667, 0.1811], ["C", 0.8333, 0.1667, 0.1811], ["Si", 1.0, 0.5, 0.223], ["Si", 0.1667, 0.8333, 0.223], ["Si", 0.0, 0.0, 0.223], ["Si", 0.1667, 0.3333, 0.223], ["Si", 0.3333, 0.6667, 0.223], ["Si", 0.3333, 0.1667, 0.223], ["Si", 0.5, 0.5, 0.223], ["Si", 0.6667, 0.8333, 0.223], ["Si", 0.5, 1.0, 0.223], ["Si", 0.6667, 0.3333, 0.223], ["Si", 0.8333, 0.6667, 0.223], ["Si", 0.8333, 0.1667, 0.223], ["C", 0.1667, 0.6667, 0.237], ["C", 0.3333, 0.0, 0.237], ["C", 0.1667, 0.1667, 0.237], ["C", 0.3333, 0.5, 0.237], ["C", 0.5, 0.8333, 0.237], ["C", 0.5, 0.3333, 0.237], ["C", 0.6667, 0.6667, 0.237], ["C", 0.8333, 0.0, 0.237], ["C", 0.6667, 0.1667, 0.237], ["C", 0.8333, 0.5, 0.237], ["C", 0.0, 0.8333, 0.237], ["C", 0.0, 0.3333, 0.237], ["H", 0.1667, 0.6667, 0.2607], ["H", 0.3333, 0.0, 0.2607], ["H", 0.1667, 0.1667, 0.2607], ["H", 0.3333, 0.5, 0.2607], ["H", 0.5, 0.8333, 0.2607], ["H", 0.5, 0.3333, 0.2607], ["H", 0.6667, 0.6667, 0.2607], ["H", 0.8333, 0.0, 0.2607], ["H", 0.6667, 0.1667, 0.2607], ["H", 0.8333, 0.5, 0.2607], ["H", 0.0, 0.8333, 0.2607], ["H", 0.0, 0.3333, 0.2607], ["O", 0.1695, 0.2836, 0.7153], ["Dy", 0.0859, 0.4986, 0.8687], ["Dy", 0.0627, 0.8239, 0.8734], ["O", 0.6933, 0.3438, 0.9624], ["O", 0.3471, 0.4848, 0.755], ["O", 0.6609, 0.8167, 0.6457], ["Dy", 0.6609, 0.1359, 0.7426], ["O", 0.7007, 0.7484, 0.848], ["O", 0.4062, 0.3033, 0.8857], ["Zr", 0.0272, 0.2952, 0.9321], ["O", 0.0221, 0.2977, 0.8458], ["O", 0.1721, 0.8178, 0.6444], ["O", 0.4848, 0.499, 0.6415], ["O", 0.6388, 0.3263, 0.8507], ["Dy", 0.7441, 0.7257, 0.9331], ["O", 0.9676, 0.9766, 0.9654], ["O", 0.4524, 0.9286, 0.7484], ["Zr", 0.8448, 0.3782, 0.6731], ["Dy", 0.5137, 0.7615, 0.8669], ["O", 0.9048, 0.0083, 0.7884], ["Dy", 0.303, 0.4303, 0.6736], ["O", 0.5394, 0.7569, 0.7874], ["Dy", 0.3821, 0.5129, 0.8039], ["O", 0.6726, 0.124, 0.7923], ["O", 0.2071, 0.8693, 0.791], ["O", 0.4765, 0.8216, 0.9115], ["O", 0.9919, 0.9076, 0.716], ["O", 0.4724, 0.3836, 0.6926], ["Dy", 0.8689, 0.6838, 0.7285], ["Zr", 0.1476, 0.4482, 0.7361], ["O", 0.5834, 0.5127, 0.811], ["O", 0.1306, 0.0244, 0.847], ["O", 0.9925, 0.9987, 0.6442], ["O", 0.9642, 0.2725, 0.7553], ["O", 0.3103, 0.1444, 0.6434], ["O", 0.1601, 0.8526, 0.9641], ["O", 0.0771, 0.656, 0.9058], ["O", 0.3215, 0.6749, 0.9639], ["O", 0.1518, 0.3229, 0.6417], ["O", 0.9391, 0.8378, 0.9083], ["Dy", 0.2435, 0.9214, 0.7404], ["Dy", 0.6077, 0.5008, 0.8662], ["O", 0.3317, 0.1688, 0.9617], ["Dy", 0.1838, 0.2479, 0.8658], ["O", 0.8022, 0.5153, 0.695], ["Dy", 0.6441, 0.0283, 0.9341], ["Dy", 0.6964, 0.0045, 0.6713], ["O", 0.6757, 0.3513, 0.6432], ["O", 0.1987, 0.0989, 0.7606], ["O", 0.0528, 0.1532, 0.9085], ["O", 0.0557, 0.6592, 0.8409], ["Dy", 0.7461, 0.7716, 0.8023], ["O", 0.1972, 0.4423, 0.904], ["Dy", 0.287, 0.8202, 0.9312], ["Dy", 0.9846, 0.0765, 0.7419], ["O", 0.5148, 0.5015, 0.9613], ["Dy", 0.1223, 0.9577, 0.6735], ["O", 0.48, 0.9884, 0.964], ["Dy", 0.5205, 0.3049, 0.9316], ["Dy", 0.3808, 0.297, 0.7358], ["O", 0.6867, 0.1986, 0.6944], ["Dy", 0.4886, 0.1971, 0.6729], ["Zr", 0.2174, 0.0762, 0.8057], ["Dy", 0.455, 0.9329, 0.8009], ["O", 0.6582, 0.8373, 0.9621], ["O", 0.1291, 0.7653, 0.7045], ["O", 0.5653, 0.1486, 0.9101], ["O", 0.5152, 0.0134, 0.646], ["O", 0.8499, 0.6491, 0.9637], ["O", 0.7225, 0.508, 0.9099], ["O", 0.3225, 0.5752, 0.8469], ["Dy", 0.9027, 0.2188, 0.8034], ["O", 0.3143, 0.6443, 0.6444], ["O", 0.0049, 0.5131, 0.6427], ["Zr", 0.0295, 0.6338, 0.7965], ["O", 0.9098, 0.3617, 0.9082], ["O", 0.2583, 0.2792, 0.8159], ["O", 0.8898, 0.6902, 0.7777], ["O", 0.3194, 0.0839, 0.7059], ["Zr", 0.8961, 0.5205, 0.9312], ["Dy", 0.6647, 0.5992, 0.672], ["O", 0.847, 0.1683, 0.9621], ["O", 0.418, 0.1215, 0.8145], ["O", 0.8791, 0.423, 0.8005], ["O", 0.5559, 0.6253, 0.9011], ["O", 0.1501, 0.5899, 0.7682], ["O", 0.3143, 0.6195, 0.7047], ["O", 0.8347, 0.1931, 0.6445], ["O", 0.6678, 0.6787, 0.7197], ["O", 0.0365, 0.4578, 0.6975], ["Dy", 0.3829, 0.5615, 0.9332], ["O", 0.4884, 0.9365, 0.8481], ["Zr", 0.1716, 0.6539, 0.6737], ["Dy", 0.6369, 0.3312, 0.8024], ["Dy", 0.4635, 0.1192, 0.8674], ["O", 0.5577, 0.27, 0.7547], ["O", 0.8432, 0.6744, 0.643], ["O", 0.1847, 0.3485, 0.9631], ["Dy", 0.5152, 0.7468, 0.7372], ["Dy", 0.1257, 0.0195, 0.9337], ["O", 0.2534, 0.9633, 0.8993], ["O", 0.7147, 0.9737, 0.7208], ["O", 0.0075, 0.486, 0.9638]]}, "definitions": "The barrier for holes is the channel's valence edge less the insulator's, and that for electrons is the insulator's conduction edge less the channel's. By our own rule, the glass's valence edge passes over one filled level for every 20 anions, which in oxides usually puts it 0.2 to 0.7 eV under the highest, and with nitrogen can put it further. Its conduction edge passes over up to as many empty levels that are spread over fewer than ten atoms.", "notes_on_the_results": {"caveats": ["Half or more of this design's stacks partly crystallised, so its mean barriers aren't those of a wholly amorphous insulator."]}, "run_times": ["r²SCAN and HSE06 on the channel's crystal in our DFT code (8 atoms): 8 s on 16 vCPUs (Intel Xeon).", "melt, quench and vibrations of the glass with PET-MAD, 6 runs (104 atoms): 1,072 to 2,290 s each on 4 vCPUs (AMD EPYC, Intel Xeon).", "r²SCAN relaxation of the glass in our DFT code, 6 runs (104 atoms): 164 to 837 s each on 16 vCPUs (Intel Xeon).", "levels of the glass in our DFT code, once with HSE06 and twice with dielectric-dependent PBE0, 6 runs (104 atoms): 377 to 529 s each on 16 vCPUs (Intel Xeon).", "melt and quench of the insulator on the channel with PET-MAD, 10 runs (271 atoms): 1,021 to 1,527 s each on 16 vCPUs (AMD EPYC, Intel Xeon).", "r²SCAN relaxation of the stack in our DFT code, 10 runs (367 atoms): 317 to 722 s each on 16 vCPUs (Intel Xeon)."]}